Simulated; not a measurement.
{"formula": "Cu7Ag", "space_group": "P4/mmm", "property": "relaxed structure and formation energy", "method": {"name": "r²SCAN", "program": "dft", "known_error": "On alloys and other crystals with few anions or none in our tests, it missed measured formation enthalpies by 0.05 eV per atom and volumes by 1.5% on average. Its competing phases and elements may have used one too. Put on one zero, their energies agreed within 0.13 meV per atom in nine of ten, but about one magnetic run in fifty ended in another state."}, "notes": ["A learned potential took the relaxation's first steps, and DFT finished it. No distortion of lower symmetry was looked for, except any that an order of spins or orbitals brings, so the crystal may be unstable against one.", "The hull is built from a list of measured and predicted phases of these elements, in the same method. Most of those were relaxed by a learned potential and then loosely by DFT, which in a few left the potential's cell as it was.", "In our tests the cohesive energies of 22 transition metals missed by 0.4 eV per atom on average, and a compound carries its elements' errors in proportion.", "The states at the Fermi level are averaged over about 0.1 eV.", "A label such as Cu1 counts that element's sites, in the structure's order.", "The formation energy is relative to fcc Cu and fcc Ag."], "values": {"formation_energy_eV_per_atom": 0.05, "energy_above_hull_meV_per_atom": 50, "cohesive_energy_eV_per_atom": 3.72, "band_gap_eV": 0.0, "states_at_fermi_level_per_eV_per_atom": 0.29, "unenhanced_sommerfeld_coefficient_mJ_per_K2_per_mol_of_atoms": 0.68, "density_g_per_cm3": 9.39, "volume_Å3_per_atom": 12.21, "magnetic_order": "none", "dimensions_of_bonding": 3, "is_polar": false, "nearest_neighbours_Å": {"Cu–Cu": 2.5, "Ag–Ag": 2.64}, "neighbours": {"Cu1": "12 Cu (8 at 2.50 and 4 at 2.64 Å) [cuboctahedron]", "Cu2": "12 Cu (8 at 2.50 and 4 at 2.64 Å) [cuboctahedron]", "Cu3": "12 Cu (8 at 2.50 and 4 at 2.64 Å) [cuboctahedron]", "Cu4": "8 Cu (4 at 2.50 and 4 at 2.64 Å) and 4 Ag at 2.74 Å [cuboctahedron]", "Ag": "4 Ag at 2.64 Å and 8 Cu at 2.74 Å [cuboctahedron]"}, "lowest_mixture_of_other_formulas": [{"formula": "Cu", "share_of_atoms": 0.875}, {"formula": "Ag", "share_of_atoms": 0.125}], "energy_above_that_mixture_meV_per_atom": 50}, "structure": {"cell": {"a": 2.639, "c": 14.022}, "sites": [["Cu", "1a", 0, 0, 0], ["Cu", "2g", 0, 0, 0.238], ["Cu", "2h", 0.5, 0.5, 0.119], ["Cu", "2h", 0.5, 0.5, 0.3568], ["Ag", "1b", 0, 0, 0.5]], "relaxed_in": "r²SCAN", "before_relaxation": {"source": "a calculated one from the Open Quantum Materials Database", "space_group": "P4/mmm", "cell": {"a": 2.647, "c": 14.333}, "sites": [["Cu", "1a", 0, 0, 0], ["Cu", "2g", 0, 0, 0.2389], ["Cu", "2h", 0.5, 0.5, 0.1194], ["Cu", "2h", 0.5, 0.5, 0.3578], ["Ag", "1b", 0, 0, 0.5]]}}, "notes_on_the_results": {"notes": ["Another structure of this formula, one from OQMD in space group Pmmm, lies 1 meV per atom above the crystal, which counts as a tie, and has nearly the same volume.", "No lower state came from starting with parallel spins."]}, "run_times": {"relaxation_and_ground_state": ["The learned potential PET-MAD, first guess at the structure, which DFT may not use (8 atoms): 13 s on 4 vCPUs (AMD EPYC).", "r²SCAN single point, 5 runs (8 atoms): from 10 s (507 k-points, light settings) to 17 s (900 k-points) on 4 vCPUs (AMD EPYC), summing to 70 s.", "r²SCAN relaxation (8 atoms, 392 k-points, 7 steps): 24 s on 4 vCPUs (AMD EPYC).", "r²SCAN relaxation (8 atoms, 900 k-points, 6 steps): 13 s on 16 vCPUs (AMD EPYC).", "r²SCAN single point with band energies (8 atoms, 484 k-points, bands at 223 k-points): 24 s on 4 vCPUs (AMD EPYC).", "Together these used 12 vCPU-minutes."]}}